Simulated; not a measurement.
{"formula": "Yb2CdS4", "space_group": "Fd-3m", "property": "the gap and the moments in HISS, a hybrid with two range separations", "method": {"name": "a middle-range hybrid, starting from the crystal as relaxed in r²SCAN", "program": "dft", "run_in": "HISS", "in_general": "HISS has exact exchange only at middle range (Lucero et al., 2012). Spin–orbit coupling and zero-point motion are left out. Allowing for those, in our tests it usually beat HSE06 in main-group semiconductors above 1.5 eV (tetrahedral ones mostly within 0.3), copper and silver halides, and wide-gap ionic crystals, though there it stays too narrow. Narrower gaps were too wide, and transition-metal oxides' by up to 3 eV. The DFT code gives the levels and the moments, and our own scripts find the band edges among them.", "caveats": ["The ground state's runs didn't search the filling of the open d or f shell, so a state of lower energy, perhaps with a gap, may have been missed.", "The authors of HISS fitted its three parameters partly to the band gaps of a small set of solids, and this crystal may have been among them."]}, "notes": ["The DFT code calculated the crystal as relaxed in r²SCAN, with no atom moved and in its magnetic order, in HISS, which has exact exchange only at middle range, on PBE: at most 36%, where two electrons are 0.8 Å apart, and none where they meet or are far apart."], "values": {"band_gap_by_HISS_in_eV": 2.63, "excess_of_the_least_direct_gap_over_the_band_gap_by_HISS_in_eV": 0}, "structure": {"origin_choice": 2, "cell": {"a": 11.12}, "sites": [["Yb", "16c", 0, 0, 0], ["Cd", "8b", 0.375, 0.375, 0.375], ["S", "32e", 0.2424, 0.2424, 0.2424]], "relaxed_in": "r²SCAN", "starting_structure": "a calculated one from the Materials Project"}, "notes_on_the_results": {"notes": ["Band gap (HISS): 2.63 eV, direct, at Γ.", "Band gap (r²SCAN): none, so it is a metal. The density of states at the Fermi level, averaged over about 0.1 eV, is 0.35 per eV per atom.", "Moments in HISS: Yb 0.99 (0.76 before) μB, with a net moment of 0.00 μB per formula unit."]}, "run_times": {"this_calculation": ["HISS single point with band energies, 2 runs (14 atoms, 75 k-points, spin-polarised): 28 min (bands at 6 k-points) and 40 min (bands at 3 k-points) on 16 vCPUs (Intel Xeon)."]}}